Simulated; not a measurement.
{"formula": "K3Cu3As2", "space_group": "R-3m", "property": "phonon spectrum", "method": {"name": "harmonic phonons by finite displacements in r²SCAN", "program": "The DFT code for the forces and phonopy 4.13 for the interpolation, with our own scripts for the force constants and sums", "known_error": "In our tests of r²SCAN on insulators without moments, the highest optical frequency at Γ, without any longitudinal shift, was typically 1.3% from the measured one (91 crystals) and the entropy at 298 K 1.2% (62), with nine in ten within about 6 and 4%, but one soft polar mode was 30% too low."}, "notes": ["The force constants are from frozen waves at 4 distinct wavevectors, on a superlattice that is at least 11 Å across.", "The LO–TO splitting is from Born charges and ε∞ found by perturbation theory with r²SCAN.", "The optical frequencies at Γ are without the shift of the longitudinal modes.", "The sums over the modes are given whether or not the crystal survives to each temperature, and leave out anharmonicity and thermal expansion.", "An instability between the calculated wavevectors could be missed, as could a weak one to a uniform strain.", "The Debye temperature is that of a Debye spectrum with the same mean frequency, and can lie far from the usual one, which rests on the sound waves.", "The dispersion's lines are in the reciprocal axes of the conventional cell, and run from Γ up to the wave that doubles the primitive cell. A point with * is interpolated, which is least sure for the lowest branches, and can make a real mode imaginary. At ζ = 0 the longitudinal modes have their shift for that direction.", "Wavevectors q are in the reciprocal axes of the conventional cell.", "The remaining notes are on the crystal's structure and ground state.", "The gap in r²SCAN is typically 20 to 30% too narrow, by our tests."], "values": {"has_imaginary_modes": false, "highest_frequency_cm-1": 298, "optical_frequencies_at_gamma_cm-1": [59, 74, 74, 78, 85, 85, 105, 105, 108, 112, 115, 115, 132, 144, 144, 169, 169, 207, 249, 249, 292], "highest_longitudinal_frequency_at_gamma_cm-1": 298, "frequencies_at_zone_boundary_cm-1": {"q = (0, 1/2, 1)": [36, 47, 47, 63, 64, 65, 74, 80, 86, 88, 92, 107, 115, 128, 133, 134, 136, 151, 173, 180, 187, 248, 267, 281], "q = (0, 0, 3/2)": [36, 36, 57, 67, 73, 73, 74, 74, 90, 106, 106, 112, 113, 120, 120, 128, 143, 143, 168, 168, 211, 249, 249, 298], "q = (1/2, 0, 1/2)": [39, 59, 60, 62, 66, 75, 75, 75, 81, 89, 91, 103, 108, 127, 129, 142, 142, 143, 171, 178, 187, 249, 268, 284]}, "dispersion_cm-1": {"(ζ, 0, 0)": {"ζ = 0": [0, 0, 0, 59, 74, 74, 78, 85, 95, 105, 105, 108, 112, 115, 115, 132, 144, 148, 169, 169, 207, 249, 258, 292], "ζ = 3/8*": [38, 45, 56, 60, 66, 68, 74, 81, 83, 91, 96, 105, 108, 131, 131, 138, 139, 143, 172, 173, 194, 249, 267, 285], "ζ = 3/4*": [37, 39, 53, 59, 71, 73, 75, 76, 81, 98, 100, 109, 111, 124, 128, 137, 142, 144, 169, 170, 202, 249, 258, 291], "ζ = 9/8*": [24, 37, 53, 60, 74, 74, 74, 81, 85, 103, 103, 111, 112, 118, 125, 133, 143, 144, 169, 170, 208, 249, 252, 295], "ζ = 3/2": [36, 47, 47, 63, 64, 65, 74, 80, 86, 88, 92, 107, 115, 128, 133, 134, 136, 151, 173, 180, 187, 248, 267, 281]}, "(ζ, ζ, 0)": {"ζ = 0": [0, 0, 0, 59, 74, 74, 78, 85, 95, 105, 105, 108, 112, 115, 115, 132, 144, 148, 169, 169, 207, 249, 258, 292], "ζ = 1/6*": [22, 43, 52, 56, 71, 72, 75, 81, 81, 92, 101, 106, 107, 130, 132, 137, 140, 141, 170, 170, 199, 249, 264, 287], "ζ = 1/4*": [31, 54, 55, 59, 67, 73, 78, 80, 83, 85, 98, 103, 107, 130, 132, 134, 143, 145, 168, 177, 191, 248, 270, 282], "ζ = 1/3*": [38, 50, 54, 63, 67, 68, 78, 78, 82, 92, 97, 99, 110, 130, 130, 133, 147, 148, 165, 184, 185, 247, 276, 276], "ζ = 1/2": [36, 47, 47, 63, 64, 65, 74, 80, 86, 88, 92, 107, 115, 128, 133, 134, 136, 151, 173, 180, 187, 248, 267, 281]}, "(0, 0, ζ)": {"ζ = 0": [0, 0, 0, 62, 74, 74, 85, 85, 87, 105, 105, 112, 115, 115, 132, 132, 144, 144, 169, 169, 207, 249, 249, 298], "ζ = 3/8*": [13, 13, 23, 62, 74, 74, 83, 83, 88, 105, 105, 112, 117, 117, 125, 137, 144, 144, 169, 169, 208, 249, 249, 298], "ζ = 3/4*": [25, 25, 43, 62, 74, 74, 79, 79, 89, 105, 105, 112, 117, 119, 119, 136, 143, 143, 168, 168, 209, 249, 249, 298], "ζ = 9/8*": [33, 33, 55, 63, 74, 74, 75, 75, 90, 106, 106, 112, 113, 120, 120, 132, 143, 143, 168, 168, 211, 249, 249, 298], "ζ = 3/2": [36, 36, 57, 67, 73, 73, 74, 74, 90, 106, 106, 112, 113, 120, 120, 128, 143, 143, 168, 168, 211, 249, 249, 298]}}, "density_of_states": {"bin_width_cm-1": 20, "percent_of_modes": [0, 5, 9, 18, 11, 10, 13, 8, 8, 4, 1, 0, 5, 4, 4]}, "mean_frequency_cm-1": 125, "mean_frequency_by_element_cm-1": {"K": 110, "Cu": 120, "As": 153}, "debye_temperature_of_the_mean_frequency_K": 239, "widest_gap_cm-1": 36, "branch_groups": [{"branches": 18, "range_cm-1": [0, 151], "kinetic_energy_percent": {"K": 48, "Cu": 39, "As": 13}}, {"branches": 3, "range_cm-1": [165, 211], "kinetic_energy_percent": {"As": 84, "K": 14}}, {"branches": 3, "range_cm-1": [247, 298], "kinetic_energy_percent": {"Cu": 64, "As": 35}}], "zero_point_energy_meV_per_atom": 23.2, "vibrational_free_energy_meV_per_atom": {"50 K": 22, "100 K": 15, "200 K": -11, "298 K": -49, "600 K": -210, "1000 K": -483}, "vibrational_entropy_J_per_K_mol_atoms": {"50 K": 7.1, "100 K": 17.7, "200 K": 32.5, "298 K": 41.9, "600 K": 59.0, "1000 K": 71.6}, "isochoric_heat_capacity_J_per_K_mol_atoms": {"50 K": 11.5, "100 K": 18.9, "200 K": 23.0, "298 K": 24.0, "600 K": 24.7, "1000 K": 24.9}, "isochoric_specific_heat_at_298_K_J_per_g_K": 0.42, "mean_on_site_force_constant_N_per_m": {"K": 31, "Cu": 78, "As": 129}, "rms_displacement_along_one_axis_at_298_K_Å": {"K": 0.164, "Cu": 0.153, "As": 0.133}, "rms_displacement_along_one_axis_at_0_K_Å": {"K": 0.068, "Cu": 0.057, "As": 0.048}, "rms_displacement_by_axis_at_298_K_Å": {"K": {"c": 0.17, "perpendicular to c": 0.161}, "Cu": {"c": 0.136, "perpendicular to c": 0.16}, "As": {"c": 0.121, "perpendicular to c": 0.138}}}, "structure": {"cell": {"a": 5.749, "c": 20.505}, "sites": [["K", "3a", 0, 0, 0], ["K", "6c", 0, 0, 0.4105], ["Cu", "9d", 0.5, 0, 0.5], ["As", "6c", 0, 0, 0.2469]], "relaxed_in": "r²SCAN", "starting_structure": "a calculated one from the Materials Project"}, "ground_state": {"method": "r²SCAN", "program": "dft", "energy_above_hull_meV_per_atom": 0, "magnetic_order": "none"}, "notes_on_the_results": {"notes": ["The zone's boundary is listed only where a wave doubles the cell. The softest mode there has 47% of its kinetic energy on Cu, 42% on As and 11% on K, and moves the atoms mostly perpendicular to c. Cu moves furthest."]}, "run_times": {"this_property": ["r²SCAN single point, 11 runs (8 atoms, 200 k-points): 13 to 45 s each on 4 vCPUs (AMD EPYC), summing to 6.8 min.", "r²SCAN single point, 21 runs (16 atoms, 100 k-points): 22 to 34 s each on 16 vCPUs (AMD EPYC), summing to 8.9 min.", "r²SCAN DFPT permittivity and Born charges with their ground state (8 atoms, 196 k-points, further k-points of its own for the field's response): 23 s on 16 vCPUs (AMD EPYC).", "phonopy, phonon spectrum and thermal properties from given force constants (8 atoms): 2 s on 4 vCPUs (Intel Xeon).", "phonopy, phonon density of states from given force constants (8 atoms): 2 s on 4 vCPUs (Intel Xeon).", "phonopy, phonon dispersion from given force constants (8 atoms): 2 s on 4 vCPUs (Intel Xeon).", "Together these used 2.9 vCPU-hours."]}}